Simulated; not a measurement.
{"series": "Knocking atoms off bare TiN(100), then modified (added Cl: 4 in the cell, or 5.6 per nm²), along the normal", "what_changes": "the kicked atoms", "about": "These values are gathered from the members' own records, and the series may have further members that aren't given here. A pair of members is compared in the methods that have both. The methods disagree on it if two put it in opposite orders, each by more than any stated margin, and it's otherwise too close to tell if one is within that margin. Signs are counted likewise. A percentage is null where the mean size is within the margin. Agreement between methods doesn't show that they're right.", "quantities": [{"quantity": "the least kick that takes it off, in eV", "methods_and_checks": ["Molecular dynamics in r²SCAN in VASP, on few k-points, with each threshold found to within 3%. Where surfaces are compared, each has one site, chosen for its few bonds to the host, and beside a foreign atom if any is. It needn't be the easiest site. A group's atoms all get the same velocity, and the threshold for a recoil of just one of them could be quite different. A sample was searched again in other functionals. Three thresholds in r²SCAN were checked against electron-beam damage. A threshold's largest part is the energy to free an atom, which was checked by 24 elements' cohesive energies, without zero-point or spin–orbit terms. In r²SCAN those are a mean of 0.36 eV (6%) off, and the differences between elements 0.51 eV (25%), of which 94% have the right sign. The three thresholds meet the marks that were set beforehand, and those differences miss theirs, of 20%. Neither check has a surface of this sort, so it's unchecked."], "members": [{"member": "Cl from atom 64, with 1 bond to Ti", "note": "Its own record lists doubts.", "r²SCAN": 4.22}, {"member": "TiCl from atom 48, with 5 bonds to N", "r²SCAN": 8.23}]}, {"quantity": "the frozen removal energy, in eV", "methods_and_checks": ["In VASP, on few k-points. The energy to take the kicked atoms far away with every atom frozen, theirs and the slab's, as single points on the r²SCAN structure. The slab and the free atoms are each neutral, and each the lowest that a few starting spins led to. The other methods start from r²SCAN's electronic states, and only rVV10 has long-range dispersion. Nothing relaxes, so it's more than a desorption energy. It can't be measured."], "members": [{"member": "Cl from atom 64, with 1 bond to Ti", "note": "Its own record lists doubts.", "r²SCAN": 4.24, "r²SCAN+rVV10": 4.4, "PBEsol": 4.27, "RPBE": 3.77}, {"member": "TiCl from atom 48, with 5 bonds to N", "r²SCAN": 8.04, "r²SCAN+rVV10": 8.49, "PBEsol": 9.08, "RPBE": 7.19}], "agreement": {"margin": 0.1, "all methods": {"on_each_member's_sign": {"agree": 2, "disagree": 0}, "on_each_pair's_order": {"agree": 1, "disagree": 0}}, "r²SCAN+rVV10 against r²SCAN": {"on_each_member's_sign": {"agree": 2, "disagree": 0}, "on_each_pair's_order": {"agree": 1, "disagree": 0}, "mean_difference": 0.305, "mean_absolute_difference_as_percent_of_the_mean_size": 5.0, "mean_absolute_difference_in_changes_between_members_as_percent_of_their_mean_size": 7.6}, "PBEsol against r²SCAN": {"on_each_member's_sign": {"agree": 2, "disagree": 0}, "on_each_pair's_order": {"agree": 1, "disagree": 0}, "mean_difference": 0.535, "mean_absolute_difference_as_percent_of_the_mean_size": 8.7, "mean_absolute_difference_in_changes_between_members_as_percent_of_their_mean_size": 26.6}, "RPBE against r²SCAN": {"on_each_member's_sign": {"agree": 2, "disagree": 0}, "on_each_pair's_order": {"agree": 1, "disagree": 0}, "mean_difference": -0.66, "mean_absolute_difference_as_percent_of_the_mean_size": 10.7, "mean_absolute_difference_in_changes_between_members_as_percent_of_their_mean_size": 10.0}}}]}